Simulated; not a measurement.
{"formula": "Ba5Sb4", "space_group": "Cmce", "property": "Mössbauer parameters", "of": {"nucleus": "121Sb"}, "method": {"name": "r²SCAN+rVV10", "program": "dft", "known_error": "In our tests its isomer shifts missed 16 measured ones by 0.5 mm/s on average, and its quadrupole couplings missed 83 measured ones of various elements, three of them Sb's, by 10% in the median."}, "notes": ["The parameters are for atoms at rest. Velocities are for the γ ray of 37.13 keV. The coupling is eQVzz, for the ground level's tabulated quadrupole moment Q of −543 mb (Stone, IAEA, INDC(NDS)-0833, 2021). A site's number counts its element's sites in the structure's order.", "The isomer shift is against InSb, from the density at the nucleus by a straight line that is fitted to the measured shifts of 16 sites. In our tests that line put InSb itself at +0.47 mm/s, and not at zero. How well it ranks similar crystals hasn't been tested.", "Spin–orbit coupling is left out, which can move the gradients at and beside Sb. In our tests it moved some heavy elements' by next to nothing, and Bi's in Bi₂Se₃ by over half."], "caution": "The crystal's structure or ground state is in some doubt; see the notes after the results.", "structure": {"cell": {"a": 17.788, "b": 9.055, "c": 9.102}, "sites": [["Ba", "4a", 0, 0, 0], ["Ba", "16g", 0.1462, 0.1697, 0.3342], ["Sb", "8d", 0.1988, 0, 0], ["Sb", "8f", 0, 0.1128, 0.6127]], "relaxed_in": "r²SCAN+rVV10", "starting_structure": "a calculated one from the Materials Project"}, "values": {"sites": {"Sb1": {"isomer_shift_mm_per_s": 1.13, "quadrupole_coupling_mm_per_s": -0.71, "Vzz_1e21_V_per_m2": 1.61, "asymmetry": 0.67, "Vzz_axis": "at 38° to its shortest bond (to Ba)"}, "Sb2": {"isomer_shift_mm_per_s": 0.6, "quadrupole_coupling_mm_per_s": -19.74, "Vzz_1e21_V_per_m2": 45.0, "asymmetry": 0.02, "Vzz_axis": "towards a neighbouring Sb"}}, "mean_isomer_shift_mm_per_s": 0.87}, "ground_state": {"method": "r²SCAN+rVV10", "program": "dft", "energy_above_hull_meV_per_atom": 0, "magnetic_order": "none"}, "notes_on_the_results": {"notes": ["By Löwdin's projections, Sb1's valence shell holds 1.52 s and 3.98 p electrons, of which the p orbital along the axis of Vzz holds 1.33 electrons, and the two across it 1.33 each on average; Sb2's valence shell holds 1.57 s and 3.77 p electrons, of which the p orbital along the axis of Vzz holds 0.93 electrons, and the two across it 1.42 each on average. These counts move charge from anions to cations, so they compare only between sites with like neighbours, and to about 0.03 electron. In our tests such counts followed large changes of a gradient, but not always those of about 10%. In a few test crystals an s electron was worth about −19 mm/s of shift, and a p electron +1.", "The remaining notes are on the crystal's structure and ground state.", "The crystal's relaxation began in space group Pnma with 36 atoms in the primitive cell, and ended within 0.03 Å of the higher symmetry of space group Cmce.", "In r²SCAN+rVV10, a gap as narrow as this crystal's is often half the real one, or less."]}, "run_times": {"this_property": ["r²SCAN+rVV10 single point with electric field gradients (18 atoms, 72 k-points): 19 s on 16 vCPUs (AMD EPYC).", "r²SCAN+rVV10 single point (18 atoms, 72 k-points): 24 s on 16 vCPUs (AMD EPYC).", "Together these used 11 vCPU-minutes."]}}